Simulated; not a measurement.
{"formula": "Y2Pd3PtIn2", "space_group": "P3m1", "property": "optical response and colour of a metal", "method": {"name": "r²SCAN", "program": "dft", "known_error": "In our tests on 21 metals, its reflectance near 633 nm missed the measured one by 4 percentage points in the median, but by 19 to 28 in copper, TiN and AuAl₂, and in an earlier test by 38 in VN."}, "notes": ["The spectrum is that of independent particles, without local fields or spin–orbit coupling. The free electrons' damping isn't calculated, but taken as 0.1 eV. The transitions between bands are smeared by 0.1 eV, and their lifetimes, which would smooth peaks and dips, are left out.", "A reflectance is a flat surface's at normal incidence, and the colour is that of its mirror reflection in daylight. They and ε are means over polarisations. The film is free-standing and has that mean ε, and the sunlight is AM1.5G. The sphere is far smaller than the wavelength, and a value for a range is a mean over photon energy. The dip is the lowest clear local minimum from 390 to 750 nm, and its place is only rough.", "The lowest plasmon is taken as the first energy at which ε₁ rises through zero with an ε₂ under 2, or under 5 if that zero is sharp. The strongest peak of energy loss can lie far higher. Over 8 eV ε₁ often grazes zero, so the plasmon can be many eV wide, and another zero could have counted. Its energy hasn't been tested against measurement."], "structure": {"cell": {"a": 4.568, "c": 8.943}, "sites": [["Y", "1a", 0, 0, 0], ["Y", "1b", "1/3", "2/3", 0.4939], ["Pd", "1a", 0, 0, 0.3358], ["Pd", "1a", 0, 0, 0.6612], ["Pd", "1b", "1/3", "2/3", 0.8297], ["Pt", "1b", "1/3", "2/3", 0.1578], ["In", "1c", "2/3", "1/3", 0.2447], ["In", "1c", "2/3", "1/3", 0.7445]], "relaxed_in": "r²SCAN", "starting_structure": "a calculated one from the Open Quantum Materials Database"}, "values": {"unscreened_plasma_energy_of_free_electrons_eV": 4.9, "least_unscreened_plasma_energy_over_polarisations_eV": 3.79, "polarisation_of_plasmon_and_onset": "across c", "lowest_plasmon_eV": 11.88, "interband_onset_eV": null, "reflectance_percent": {"450 nm": 38, "550 nm": 41, "633 nm": 56, "650 nm": 59}, "permittivity_at_633_nm": {"ε1": -4.3, "ε2": 7.9}, "dip_in_reflectance": {"wavelength_nm": 390, "reflectance_percent": 37}, "interband_ε2": {"0.5 eV": 89, "0.75 eV": 39, "1 eV": 23, "1.25 eV": 16, "1.5 eV": 11, "2 eV": 7.5, "3 eV": 8.9, "5 eV": 7.9}, "plasmonic_quality_−ε1/ε2_at_633_nm": 0.54, "colour_CIELAB": {"L*": 73, "a*": 6, "b*": 6, "C*": 9}, "sunlight_absorbed_by_an_opaque_piece_percent": 38, "daylight_through_a_10_nm_film_percent": 44, "width_of_hyperbolic_range_eV": 0.0, "absorption_of_a_small_sphere_in_water_um2_per_um3": {"400 to 700 nm": 26, "700 to 1350 nm": 5.5}, "mean_interband_ε2_from_800_to_2500_nm": 30}, "ground_state": {"method": "r²SCAN", "program": "dft", "energy_above_hull_meV_per_atom": 4, "magnetic_order": "none"}, "notes_on_the_results": {"notes": ["The free electrons' plasma energy is 4.90 eV (5.4 across c and 3.8 along c). The plasmon is given for light polarised across c, where the crystal conducts best. That polarisation's ε₁ first rises through zero at 2.78 eV, but with an ε₂ of 7.9 that is too damped to count as a plasmon. The lowest zero that is sharp, or has little loss, is the plasmon at 11.88 eV.", "Up to 8 eV, the mean ε₂ of the transitions between bands has a local peak of 10 at 3.4 eV. For light polarised across c, the ε₂ of the transitions between bands is already over 1 at 0.3 eV, the lowest energy that is looked at, so no onset is given. A clear window, in which it stays under 1 just above the plasmon, is looked for only where the plasmon lies under 5 eV.", "At 633 nm, by axis, ε is −6.0 + 6.3i across c and −0.69 + 11i along c. Depending on the polarisation, it reflects 61% across c and 45% along c, a contrast of 16 points.", "Between 0.5 and 5 eV, a small sphere of it in water absorbs with its most prominent peak at 2.10 eV, where its cross-section for each volume is 30 μm² per μm³ and ε is −3.3 + 6.2i for the polarisation that absorbs most. By 5 eV that cross-section has risen further, to 57. The sphere's plasmon needs ε₁ near −3.5 and a small ε₂.", "From 6.00 eV to 7.37 eV, ε₁ is negative for one polarisation and positive for another, and that is the widest of several such stretches. But to count as hyperbolic it has to be larger in size than ε₂ in both, and no such range is 0.05 eV wide. Within that stretch it comes nearest at 6.87 eV, where ε is −0.53 + 4.3i across c and 0.61 + 4.9i along c."]}, "run_times": {"this_property": ["r²SCAN single point with independent-particle optics (8 atoms, 450 k-points, 139 bands, k·p interpolation between the k-points): 1.7 min on 4 vCPUs (AMD EPYC)."]}}